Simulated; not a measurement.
{"formula": "CePtSn", "space_group": "P-62m", "property": "electric field gradients and quadrupole couplings", "method": {"name": "r²SCAN", "program": "dft", "known_error": "These runs use the DFT code's usual PAW data, as the ground state did."}, "notes": ["The gradients are for atoms at rest. Vzz is the tensor's principal value of largest size. A site's number counts its element's sites in the structure's order.", "Spin–orbit coupling is left out, which can move the gradients at and beside Ce, Pt and Sn. In our tests it moved some heavy elements' by next to nothing, and Bi's in Bi₂Se₃ by over half.", "The gradients are those of the magnetic state, whose order, uneven filling of the orbitals or slight distortion can give a site a gradient or an asymmetry that the structure's symmetry forbids. Where it makes a site's atoms differ, the largest is given.", "The remaining notes are on the crystal's structure and ground state.", "r²SCAN leaves the 4f electron of trivalent Ce at the Fermi level, which can make an insulator a metal. A partly filled 4f shell has several states in r²SCAN, and a calculation can end in one that is up to 0.1 eV per atom above the lowest.", "r²SCAN can give a metal moments that are too large, or that the real one lacks, and can choose the wrong order."], "caution": "Some of these results are doubtful; see the notes after them.", "values": {"sites": {"Ce": {"Vzz_1e21_V_per_m2": null}, "Pt1": {"Vzz_1e21_V_per_m2": 4.11, "asymmetry": 0.0, "Vzz_axis": "along c"}, "Pt2": {"Vzz_1e21_V_per_m2": 38.2, "asymmetry": 0.0, "Vzz_axis": "along c"}, "Sn": {"Vzz_1e21_V_per_m2": 8.43, "asymmetry": 0.02}}}, "structure": {"cell": {"a": 7.61, "c": 4.169}, "sites": [["Ce", "3f", 0.4138, 0, 0], ["Pt", "1a", 0, 0, 0], ["Pt", "2d", "1/3", "2/3", 0.5], ["Sn", "3g", 0.7496, 0, 0.5]], "relaxed_in": "r²SCAN", "starting_structure": "a calculated one from the Materials Project"}, "ground_state": {"method": "r²SCAN", "program": "dft", "energy_above_hull_meV_per_atom": 0, "magnetic_order": "ferromagnetic", "kind_of_order_is_decided_in_this_method": false}, "notes_on_the_results": {"notes": ["In 10²¹ V/m², Vzz comes out as +3.54 (asymmetry 0.81) at Ce. That isn't given as a value, since the f shell may be partly filled, and this calculation can't be relied on for which of its orbitals are filled.", "By Löwdin's projections in the DFT code, Pt1's d orbitals hold 8.95 electrons, and dxy + dx²−y² − (dxz + dyz)/2 − dz² is +0.09, with z along the axis of Vzz; Pt2's d orbitals hold 9.00 electrons, and dxy + dx²−y² − (dxz + dyz)/2 − dz² is +0.02, with z along the axis of Vzz. These counts move charge from anions to cations, so they compare only between sites with like neighbours, and to about 0.03 electron. A positive imbalance makes Vzz more positive, but uneven p orbitals, which aren't counted, often outweigh it.", "The gradient at Pt1 and Pt2 is what is left of large parts that cancel.", "At Sn, a coarser mesh of k-points may change the gradient by up to a quarter, or by 0.04 × 10²¹ V/m² where it is small.", "We haven't compared a gradient at Pt1 and Pt2 with measurement, so the known error doesn't cover it.", "Where the asymmetry is near 1, Vzz's sign and axis say little.", "The remaining notes are on the crystal's structure and ground state.", "The magnetic order is undecided, since the lowest states are too close to rank with confidence.", "Spin–orbit coupling takes the ground state's density of states at the Fermi level from 0.32 to 0.39 per eV per atom."]}, "run_times": {"this_property": ["r²SCAN single point with electric field gradients, 3 runs (9 atoms, 2,420 k-points, spin-polarised): 94 s to 2.1 min each on 16 vCPUs (Intel Xeon), summing to 5.4 min.", "r²SCAN search for the lowest filling of the orbitals with electric field gradients (9 atoms, 2,420 k-points, spin-polarised): 4.2 min on 16 vCPUs (Intel Xeon).", "r²SCAN single point with electric field gradients on a coarser k-mesh as a check, 3 runs (9 atoms, 1,215 k-points, spin-polarised): 3.4 to 4.4 min each on 4 vCPUs (Intel Xeon), summing to 12 min.", "r²SCAN search for the lowest filling of the orbitals with electric field gradients on a coarser k-mesh as a check (9 atoms, 1,215 k-points, spin-polarised): 15 min on 4 vCPUs (Intel Xeon).", "r²SCAN single point (9 atoms, 588 k-points, spin-polarised): 5.5 min on 4 vCPUs (AMD EPYC).", "Together these used 4.7 vCPU-hours."]}}